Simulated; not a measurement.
{"formula": "V2Rh3Pt3", "space_group": "Pm", "property": "relaxed structure and formation energy", "method": {"name": "r²SCAN", "program": "dft", "known_error": "On magnetic metals in our tests, it missed measured formation enthalpies by 0.08 eV per atom and volumes by 2% on average. Its competing phases and elements may have used any of our builds. Put on one zero, their energies agreed within 0.13 meV per atom in nine of ten, but about one magnetic run in fifty ended in another state."}, "notes": ["A learned potential took the relaxation's first steps, and DFT finished it. No distortion of lower symmetry was looked for, except any that an order of spins or orbitals brings, so the crystal may be unstable against one.", "The values with spin–orbit coupling rest on a further run, with no atom moved and the spins started along c. All the others leave it out.", "The hull is built from a list of measured and predicted phases of these elements, in the same method. Most of those were relaxed by a learned potential and then loosely by DFT, which in a few left the potential's cell as it was.", "In our tests the cohesive energies of 22 transition metals missed by 0.4 eV per atom on average, and a compound carries its elements' errors in proportion.", "The states at the Fermi level are averaged over about 0.1 eV.", "A label such as V1 counts that element's sites, in the structure's order.", "The formation energy is relative to bcc V, fcc Rh and fcc Pt.", "Our list of phases has no other structure of this formula, so none was compared."], "caution": "Some of these results are doubtful; see the notes after them.", "structure": {"cell": {"a": 5.438, "b": 4.348, "c": 5.46, "beta": 119.63}, "sites": [["V", "1a", 0, 0, 0], ["V", "1b", 0.3322, 0.5, 0.6805], ["Rh", "1a", 0.0037, 0, 0.5118], ["Rh", "1a", 0.5004, 0, 1.0032], ["Rh", "1b", 0.8395, 0.5, 0.6785], ["Pt", "1a", 0.502, 0, 0.5132], ["Pt", "1b", 0.3309, 0.5, 0.1728], ["Pt", "1b", 0.8374, 0.5, 0.1767]], "relaxed_in": "r²SCAN", "before_relaxation": {"source": "a calculated one from the Open Quantum Materials Database", "space_group": "Pm", "cell": {"a": 5.471, "b": 4.349, "c": 5.482, "beta": 119.82}, "sites": [["V", "1a", 0, 0, 0], ["V", "1b", 0.333, 0.5, 0.6763], ["Rh", "1a", 0.0044, 0, 0.509], ["Rh", "1a", 0.5005, 0, 0.9997], ["Rh", "1b", 0.8403, 0.5, 0.6758], ["Pt", "1a", 0.5029, 0, 0.5113], ["Pt", "1b", 0.3299, 0.5, 0.1686], ["Pt", "1b", 0.8377, 0.5, 0.1741]]}}, "values": {"formation_energy_eV_per_atom": -0.48, "energy_above_hull_meV_per_atom": 1, "cohesive_energy_eV_per_atom": 5.82, "band_gap_eV": 0.0, "states_at_fermi_level_per_eV_per_atom": 0.83, "unenhanced_sommerfeld_coefficient_mJ_per_K2_per_mol_of_atoms": 1.96, "density_g_per_cm3": 14.73, "volume_Å3_per_atom": 14.03, "magnetic_order": "ferrimagnetic", "kind_of_order_is_decided_in_this_method": false, "net_moment_μB_per_formula_unit": 0.05, "formation_energy_with_spin_orbit_eV_per_atom": -0.478, "band_gap_with_spin_orbit_eV": 0.0, "states_at_fermi_level_with_spin_orbit_per_eV_per_atom": 0.82, "dimensions_of_bonding": 3, "is_polar": true, "nearest_neighbours_Å": {"V–Rh": 2.66, "Rh–Pt": 2.68, "V–Pt": 2.68}, "neighbours": {"V1 and V2": "6 Rh at 2.66 to 2.78 Å and 6 Pt at 2.68 to 2.78 Å [anticuboctahedron]", "Rh1": "4 V (2 at 2.67, 1 at 2.68 and 1 at 2.78 Å), 4 Rh (2 at 2.67, 1 at 2.71 and 1 at 2.77 Å) and 4 Pt (2 at 2.69, 1 at 2.71 and 1 at 2.73 Å) [anticuboctahedron]", "Rh2 and Rh3": "4 V at 2.66 to 2.76 Å, 6 Pt at 2.68 to 2.78 Å and 2 Rh at 2.67 to 2.77 Å [anticuboctahedron]", "Pt1 and Pt3": "6 Rh at 2.68 to 2.78 Å, 4 V at 2.69 to 2.78 Å and 2 Pt at 2.69 to 2.74 Å [anticuboctahedron]", "Pt2": "4 V (2 at 2.68, 1 at 2.69 and 1 at 2.77 Å), 4 Pt (1 at 2.69, 2 at 2.71 and 1 at 2.74 Å) and 4 Rh (3 at 2.70 and 1 at 2.78 Å) [anticuboctahedron]"}, "shortest_distances_of_other_pairs_Å": {"V–V": 3.76}, "lowest_mixture_of_other_formulas": [{"formula": "V2Rh5Pt", "space_group": "Amm2", "share_of_atoms": 0.6, "formation_energy_eV_per_atom": -0.453, "structure_is_from": "OQMD"}, {"formula": "VPt3", "space_group": "Pm-3m", "share_of_atoms": 0.4, "formation_energy_eV_per_atom": -0.524, "structure_is_from": "the Materials Project"}], "energy_above_that_mixture_meV_per_atom": 1}, "notes_on_the_results": {"notes": ["Another order lies about as low in the rougher runs, and the net moment is small, so the kind of order isn't decided.", "The relaxed crystal is itself among the listed phases, one from OQMD.", "DFT often gives a metal weak moments that the real one lacks, so this one's may not be real."]}, "run_times": {"relaxation_and_ground_state": ["The learned potential PET-OMat, first guess at the structure, which DFT may not use (8 atoms): 11 s on 4 vCPUs (AMD EPYC).", "r²SCAN single point, 2 runs (8 atoms): 23 s (441 k-points, light settings) and 24 s (90 k-points, spin-polarised) on 4 vCPUs (AMD EPYC).", "r²SCAN single point, 46 runs: from 11 s (8 atoms, 441 k-points, spin-polarised, light settings) to 2.5 min (16 atoms, 224 k-points, spin-polarised, light settings) on 16 vCPUs (AMD EPYC), summing to 26 min.", "r²SCAN relaxation, 3 runs (8 atoms): from 10 s (320 k-points, 5 steps) to 25 s (900 k-points, 4 steps) on 16 vCPUs (AMD EPYC), summing to 57 s.", "r²SCAN single point (16 atoms, 210 k-points, spin-polarised, light settings): 2.3 min on 16 vCPUs (AMD EPYC).", "r²SCAN relaxation (16 atoms, 450 k-points, spin-polarised, 5 steps): 7.3 min on 16 vCPUs (AMD EPYC).", "r²SCAN single point with band energies (8 atoms, 900 k-points, bands at 542 k-points, spin-polarised): 75 s on 16 vCPUs (AMD EPYC).", "r²SCAN single point with density of states (8 atoms, 189 k-points, 1,512-point k-mesh for the density of states, spin-polarised): 33 s on 16 vCPUs (AMD EPYC).", "r²SCAN+SOC single point with density of states (8 atoms, 189 k-points, 1,512-point k-mesh for the density of states): 96 s on 16 vCPUs (AMD EPYC).", "Together these used 11 vCPU-hours."]}}